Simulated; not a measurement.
{"formula": "NbVMo4", "space_group": "P4/mmm", "property": "optical response and colour of a metal", "method": {"name": "r²SCAN", "program": "dft", "known_error": "In our tests on 21 metals, its reflectance near 633 nm missed the measured one by 4 percentage points in the median, but by 19 to 28 in copper, TiN and AuAl₂, and in an earlier test by 38 in VN."}, "notes": ["The spectrum is that of independent particles, without local fields or spin–orbit coupling. The free electrons' damping isn't calculated, but taken as 0.1 eV. The transitions between bands are smeared by 0.1 eV, and their lifetimes, which would smooth peaks and dips, are left out.", "A reflectance is a flat surface's at normal incidence, and the colour is that of its mirror reflection in daylight. They and ε are means over polarisations. The film is free-standing and has that mean ε, and the sunlight is AM1.5G. The sphere is far smaller than the wavelength, and a value for a range is a mean over photon energy. The dip is the lowest clear local minimum from 390 to 750 nm, and its place is only rough.", "The lowest plasmon is taken as the first energy at which ε₁ rises through zero with an ε₂ under 2, or under 5 if that zero is sharp. The strongest peak of energy loss can lie far higher. Over 8 eV ε₁ often grazes zero, so the plasmon can be many eV wide, and another zero could have counted. Its energy hasn't been tested against measurement."], "values": {"unscreened_plasma_energy_of_free_electrons_eV": 6.94, "least_unscreened_plasma_energy_over_polarisations_eV": 6.27, "polarisation_of_plasmon_and_onset": "across c", "lowest_plasmon_eV": 11.17, "interband_onset_eV": null, "reflectance_percent": {"450 nm": 58, "550 nm": 59, "633 nm": 58, "650 nm": 58}, "permittivity_at_633_nm": {"ε1": 0.78, "ε2": 27}, "dip_in_reflectance": {"wavelength_nm": 400, "reflectance_percent": 54}, "interband_ε2": {"0.5 eV": 54, "0.75 eV": 48, "1 eV": 42, "1.25 eV": 40, "1.5 eV": 32, "2 eV": 26, "3 eV": 21, "5 eV": 18}, "colour_CIELAB": {"L*": 81, "a*": -3, "b*": 1, "C*": 3}, "sunlight_absorbed_by_an_opaque_piece_percent": 34, "daylight_through_a_10_nm_film_percent": 14, "width_of_hyperbolic_range_eV": 0.0, "absorption_of_a_small_sphere_in_water_um2_per_um3": {"400 to 700 nm": 10, "700 to 1350 nm": 3.8}, "mean_interband_ε2_from_800_to_2500_nm": 43}, "structure": {"cell": {"a": 3.144, "c": 9.446}, "sites": [["Nb", "1a", 0, 0, 0], ["V", "1d", 0.5, 0.5, 0.5], ["Mo", "2g", 0, 0, 0.3384], ["Mo", "2h", 0.5, 0.5, 0.1752]], "relaxed_in": "r²SCAN", "starting_structure": "a calculated one from the Alexandria database"}, "ground_state": {"method": "r²SCAN", "program": "dft", "energy_above_hull_meV_per_atom": 10, "magnetic_order": "none"}, "notes_on_the_results": {"notes": ["The free electrons' plasma energy is 6.94 eV (7.2 across c and 6.3 along c). The plasmon is given for light polarised across c, where the crystal conducts best. That polarisation's ε₁ first rises through zero at 1.89 eV, but with an ε₂ of 25 that is too damped to count as a plasmon. The lowest zero that is sharp, or has little loss, is the plasmon at 11.17 eV.", "Up to 8 eV, the mean ε₂ of the transitions between bands has a local peak of 26 at 3.9 eV. For light polarised across c, the ε₂ of the transitions between bands is already over 1 at 0.3 eV, the lowest energy that is looked at, so no onset is given. A clear window, in which it stays under 1 just above the plasmon, is looked for only where the plasmon lies under 5 eV.", "At 633 nm, by axis, ε is 1.8 + 25i across c and −1.2 + 30i along c. Depending on the polarisation, it reflects 56% across c and 61% along c, a contrast of 4 points by the unrounded values.", "The absorption of a small sphere of it in water has no strong, clear peak between 0.5 and 5 eV, but rises to 23 μm² per μm³ by 5 eV. The sphere's plasmon needs ε₁ near −3.5 and a small ε₂.", "From 1.90 eV to 2.39 eV, ε₁ is negative for one polarisation and positive for another, and that is the widest of several such stretches. But to count as hyperbolic it has to be larger in size than ε₂ in both, and no such range is 0.05 eV wide. Within that stretch it comes nearest at 2.34 eV, where ε is 1.7 + 32i across c and −1.7 + 29i along c."]}, "run_times": {"this_property": ["r²SCAN single point with independent-particle optics (6 atoms, 588 k-points, 147-point k-mesh for the optics, 101 bands, k·p interpolation between the k-points): 99 s on 4 vCPUs (Intel Xeon)."]}}